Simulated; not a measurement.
{"material": "amorphous Mg₀.₆Al₀.₄O₀.₈₇N₀.₂₂ on 4H-SiC", "family": "amorphous insulators on GaN and silicon carbide", "design": {"channel": "4H-SiC", "host": "Mg", "guest": "Al", "share": 0.4, "nitrogen": 0.2}, "what": "one periodic stack of amorphous Mg₀.₆Al₀.₄O₀.₈₇N₀.₂₂ and 4H-SiC(0001), with two interfaces", "formula": "Al24Mg36C120H24N16O60Si120", "method": "Quenched from the melt with the learned potential PET-MAD, and partly relaxed in r²SCAN with the channel's inner planes held. The barriers use this stack's line-up, HSE06 edges for the channel, and dielectric-dependent PBE0 edges for the vibrating glass. The channel is two mirrored halves, whose backs are capped with hydrogen and face each other across a gap.", "check_against_measurements": {"summary": "Barriers for holes were compared with 18 photoemission values from three groups, mostly of simple oxides on GaN. A change of insulator within one group's values was 0.63 eV off, against 1.03 eV for predicting no change, but among the metal oxides alone it was hardly better than predicting no change. Barriers for electrons failed the same check (1.6 eV off, no better than no change), and oxynitrides, the interface's own dipole and the other properties are unchecked.", "properties": {"barrier for holes": {"bar": "missed, with an error in a change of 0.63 eV, where 0.5 was allowed and predicting no change gives 1.03", "least_change_taken_as_resolved": "0.65 eV"}}, "failed": {"barrier for electrons": "an error in a change of 1.63 eV, against a bar of 0.50 and 1.60 for predicting no change"}}, "known_limit": "Against 12 measured cases on GaN and SiC, ten of this method's conduction edges were within about 0.8 eV, as often high as low. MgO's was about 3 eV too low, and that of an oxide of Al and Ti 1.5 eV too high. So a change in the barrier for electrons between insulators was no better than predicting none.", "caveats": ["By our own rule, a cell is partly crystallised if its cations' strongest Bragg peak is over half a perfect crystal's. Glassy ones have 0.15 to 0.4 of it, and some lie between.", "The hybrid's gaps of these glasses can miss those of real films by about 2 eV either way. Silica's is 9.9 eV against a measured 8.9 (Afanas'ev and Stesmans, 2000), and MgO's barriers on GaN are 2.3 eV for holes and 0.1 for electrons, against a measured 1.2 and 2.8 (Supardan and colleagues, 2019)."], "why_null": "On GaN, this method put the conduction edge about 3 eV too low for MgO, and 1.5 eV too high for an oxide of Al and Ti, so it gives no barrier for electrons for insulators like those.", "quench_ps": 13.8, "partly_crystallised": false, "strongest_bragg_peak_of_the_cations": 0.198, "barriers_ev": {"electrons": null, "holes": 0.957}, "r2scan_gap_at_one_k_point_ev": 0.679, "largest_force_left_ev_angstrom": 0.305, "structure_from_learned_potential": {"lattice_angstrom": [[9.228, 5.328, 0.0], [-9.228, 5.328, 0.0], [0.0, 0.0, 45.688]], "sites_fractional": [["Si", 0.996, 0.5074, 0.6005], ["Si", 0.1655, 0.8406, 0.5981], ["Si", 0.999, 0.0077, 0.6008], ["Si", 0.1695, 0.3403, 0.5988], ["Si", 0.3308, 0.6692, 0.6006], ["Si", 0.3338, 0.1702, 0.5992], ["Si", 0.4982, 0.5014, 0.6], ["Si", 0.6635, 0.8364, 0.5995], ["Si", 0.5003, 0.0046, 0.6001], ["Si", 0.6637, 0.3397, 0.6032], ["Si", 0.8313, 0.6742, 0.5991], ["Si", 0.8325, 0.1725, 0.5999], ["C", 0.1642, 0.6699, 0.5863], ["C", 0.3352, 0.004, 0.5855], ["C", 0.1651, 0.1702, 0.5862], ["C", 0.3335, 0.5048, 0.5858], ["C", 0.4982, 0.8369, 0.5863], ["C", 0.5003, 0.3367, 0.5861], ["C", 0.664, 0.6706, 0.5861], ["C", 0.8318, 0.0045, 0.5867], ["C", 0.6664, 0.1729, 0.5876], ["C", 0.8297, 0.5044, 0.5867], ["C", 0.9978, 0.8411, 0.5861], ["C", 0.9993, 0.3394, 0.587], ["Si", 0.1662, 0.6667, 0.5449], ["Si", 0.3343, 0.0007, 0.5444], ["Si", 0.1662, 0.1669, 0.5447], ["Si", 0.3334, 0.5008, 0.5446], ["Si", 0.4995, 0.8338, 0.5448], ["Si", 0.5007, 0.334, 0.545], ["Si", 0.6659, 0.667, 0.5447], ["Si", 0.8331, 0.0006, 0.5448], ["Si", 0.6664, 0.1681, 0.5453], ["Si", 0.8322, 0.5003, 0.5451], ["Si", 0.9994, 0.835, 0.5446], ["Si", 0.9998, 0.3346, 0.5449], ["C", 0.1667, 0.5, 0.531], ["C", 0.3333, 0.8333, 0.531], ["C", 0.1667, 1.0, 0.531], ["C", 0.3333, 0.3333, 0.531], ["C", 0.5, 0.6667, 0.531], ["C", 0.5, 0.1667, 0.531], ["C", 0.6667, 0.5, 0.531], ["C", 0.8333, 0.8333, 0.531], ["C", 0.6667, 1.0, 0.531], ["C", 0.8333, 0.3333, 0.531], ["C", 0.0, 0.6667, 0.531], ["C", 0.0, 0.1667, 0.531], ["Si", 0.1667, 0.5, 0.4896], ["Si", 0.3333, 0.8333, 0.4896], ["Si", 0.1667, 1.0, 0.4896], ["Si", 0.3333, 0.3333, 0.4896], ["Si", 0.5, 0.6667, 0.4896], ["Si", 0.5, 0.1667, 0.4896], ["Si", 0.6667, 0.5, 0.4896], ["Si", 0.8333, 0.8333, 0.4896], ["Si", 0.6667, 1.0, 0.4896], ["Si", 0.8333, 0.3333, 0.4896], ["Si", 0.0, 0.6667, 0.4896], ["Si", 0.0, 0.1667, 0.4896], ["C", 0.1667, 0.6667, 0.4758], ["C", 0.3333, 0.0, 0.4758], ["C", 0.1667, 0.1667, 0.4758], ["C", 0.3333, 0.5, 0.4758], ["C", 0.5, 0.8333, 0.4758], ["C", 0.5, 0.3333, 0.4758], ["C", 0.6667, 0.6667, 0.4758], ["C", 0.8333, 0.0, 0.4758], ["C", 0.6667, 0.1667, 0.4758], ["C", 0.8333, 0.5, 0.4758], ["C", 0.0, 0.8333, 0.4758], ["C", 0.0, 0.3333, 0.4758], ["Si", 0.1667, 0.6667, 0.4345], ["Si", 0.3333, 0.0, 0.4345], ["Si", 0.1667, 0.1667, 0.4345], ["Si", 0.3333, 0.5, 0.4345], ["Si", 0.5, 0.8333, 0.4345], ["Si", 0.5, 0.3333, 0.4345], ["Si", 0.6667, 0.6667, 0.4345], ["Si", 0.8333, 0.0, 0.4345], ["Si", 0.6667, 0.1667, 0.4345], ["Si", 0.8333, 0.5, 0.4345], ["Si", 0.0, 0.8333, 0.4345], ["Si", 0.0, 0.3333, 0.4345], ["C", 1.0, 0.5, 0.4208], ["C", 0.1667, 0.8333, 0.4208], ["C", 0.0, 0.0, 0.4208], ["C", 0.1667, 0.3333, 0.4208], ["C", 0.3333, 0.6667, 0.4208], ["C", 0.3333, 0.1667, 0.4208], ["C", 0.5, 0.5, 0.4208], ["C", 0.6667, 0.8333, 0.4208], ["C", 0.5, 1.0, 0.4208], ["C", 0.6667, 0.3333, 0.4208], ["C", 0.8333, 0.6667, 0.4208], ["C", 0.8333, 0.1667, 0.4208], ["Si", 1.0, 0.5, 0.3794], ["Si", 0.1667, 0.8333, 0.3794], ["Si", 0.0, 0.0, 0.3794], ["Si", 0.1667, 0.3333, 0.3794], ["Si", 0.3333, 0.6667, 0.3794], ["Si", 0.3333, 0.1667, 0.3794], ["Si", 0.5, 0.5, 0.3794], ["Si", 0.6667, 0.8333, 0.3794], ["Si", 0.5, 1.0, 0.3794], ["Si", 0.6667, 0.3333, 0.3794], ["Si", 0.8333, 0.6667, 0.3794], ["Si", 0.8333, 0.1667, 0.3794], ["C", 0.1667, 0.6667, 0.3656], ["C", 0.3333, 0.0, 0.3656], ["C", 0.1667, 0.1667, 0.3656], ["C", 0.3333, 0.5, 0.3656], ["C", 0.5, 0.8333, 0.3656], ["C", 0.5, 0.3333, 0.3656], ["C", 0.6667, 0.6667, 0.3656], ["C", 0.8333, 0.0, 0.3656], ["C", 0.6667, 0.1667, 0.3656], ["C", 0.8333, 0.5, 0.3656], ["C", 0.0, 0.8333, 0.3656], ["C", 0.0, 0.3333, 0.3656], ["H", 0.1667, 0.6667, 0.3421], ["H", 0.3333, 0.0, 0.3421], ["H", 0.1667, 0.1667, 0.3421], ["H", 0.3333, 0.5, 0.3421], ["H", 0.5, 0.8333, 0.3421], ["H", 0.5, 0.3333, 0.3421], ["H", 0.6667, 0.6667, 0.3421], ["H", 0.8333, 0.0, 0.3421], ["H", 0.6667, 0.1667, 0.3421], ["H", 0.8333, 0.5, 0.3421], ["H", 0.0, 0.8333, 0.3421], ["H", 0.0, 0.3333, 0.3421], ["Si", 0.0085, 0.504, 0.9997], ["Si", 0.1693, 0.8406, 0.9995], ["Si", 0.0047, 0.0013, 0.9995], ["Si", 0.1689, 0.34, 0.9983], ["Si", 0.3395, 0.6734, 0.002], ["Si", 0.3337, 0.1707, 0.9998], ["Si", 0.5007, 0.5052, 0.9997], ["Si", 0.6667, 0.8363, 0.0], ["Si", 0.5013, 0.0033, 0.999], ["Si", 0.6696, 0.3355, 0.0072], ["Si", 0.8351, 0.6714, 0.9984], ["Si", 0.8395, 0.1712, 0.9994], ["C", 0.1705, 0.6733, 0.0136], ["C", 0.3358, 0.0052, 0.0134], ["C", 0.1681, 0.1712, 0.0133], ["C", 0.3359, 0.5036, 0.0141], ["C", 0.5036, 0.8395, 0.0146], ["C", 0.5021, 0.3375, 0.0131], ["C", 0.6685, 0.6689, 0.0132], ["C", 0.8366, 0.002, 0.0129], ["C", 0.6696, 0.1685, 0.0135], ["C", 0.8378, 0.5042, 0.0123], ["C", 0.0009, 0.8341, 0.0135], ["C", 0.0028, 0.3371, 0.0139], ["Si", 0.1675, 0.668, 0.0551], ["Si", 0.3332, 0.0003, 0.0549], ["Si", 0.1663, 0.1672, 0.0548], ["Si", 0.3336, 0.5004, 0.0552], ["Si", 0.5005, 0.8343, 0.0555], ["Si", 0.4995, 0.3338, 0.0558], ["Si", 0.667, 0.6675, 0.0549], ["Si", 0.8344, 0.0003, 0.0547], ["Si", 0.6671, 0.1661, 0.0557], ["Si", 0.8349, 0.5015, 0.0555], ["Si", 0.0, 0.8337, 0.055], ["Si", 0.0011, 0.3338, 0.055], ["C", 0.1667, 0.5, 0.0688], ["C", 0.3333, 0.8333, 0.0688], ["C", 0.1667, 1.0, 0.0688], ["C", 0.3333, 0.3333, 0.0688], ["C", 0.5, 0.6667, 0.0688], ["C", 0.5, 0.1667, 0.0688], ["C", 0.6667, 0.5, 0.0688], ["C", 0.8333, 0.8333, 0.0688], ["C", 0.6667, 1.0, 0.0688], ["C", 0.8333, 0.3333, 0.0688], ["C", 0.0, 0.6667, 0.0688], ["C", 0.0, 0.1667, 0.0688], ["Si", 0.1667, 0.5, 0.1102], ["Si", 0.3333, 0.8333, 0.1102], ["Si", 0.1667, 1.0, 0.1102], ["Si", 0.3333, 0.3333, 0.1102], ["Si", 0.5, 0.6667, 0.1102], ["Si", 0.5, 0.1667, 0.1102], ["Si", 0.6667, 0.5, 0.1102], ["Si", 0.8333, 0.8333, 0.1102], ["Si", 0.6667, 1.0, 0.1102], ["Si", 0.8333, 0.3333, 0.1102], ["Si", 0.0, 0.6667, 0.1102], ["Si", 0.0, 0.1667, 0.1102], ["C", 0.1667, 0.6667, 0.124], ["C", 0.3333, 0.0, 0.124], ["C", 0.1667, 0.1667, 0.124], ["C", 0.3333, 0.5, 0.124], ["C", 0.5, 0.8333, 0.124], ["C", 0.5, 0.3333, 0.124], ["C", 0.6667, 0.6667, 0.124], ["C", 0.8333, 0.0, 0.124], ["C", 0.6667, 0.1667, 0.124], ["C", 0.8333, 0.5, 0.124], ["C", 0.0, 0.8333, 0.124], ["C", 0.0, 0.3333, 0.124], ["Si", 0.1667, 0.6667, 0.1653], ["Si", 0.3333, 0.0, 0.1653], ["Si", 0.1667, 0.1667, 0.1653], ["Si", 0.3333, 0.5, 0.1653], ["Si", 0.5, 0.8333, 0.1653], ["Si", 0.5, 0.3333, 0.1653], ["Si", 0.6667, 0.6667, 0.1653], ["Si", 0.8333, 0.0, 0.1653], ["Si", 0.6667, 0.1667, 0.1653], ["Si", 0.8333, 0.5, 0.1653], ["Si", 0.0, 0.8333, 0.1653], ["Si", 0.0, 0.3333, 0.1653], ["C", 1.0, 0.5, 0.179], ["C", 0.1667, 0.8333, 0.179], ["C", 0.0, 0.0, 0.179], ["C", 0.1667, 0.3333, 0.179], ["C", 0.3333, 0.6667, 0.179], ["C", 0.3333, 0.1667, 0.179], ["C", 0.5, 0.5, 0.179], ["C", 0.6667, 0.8333, 0.179], ["C", 0.5, 1.0, 0.179], ["C", 0.6667, 0.3333, 0.179], ["C", 0.8333, 0.6667, 0.179], ["C", 0.8333, 0.1667, 0.179], ["Si", 1.0, 0.5, 0.2204], ["Si", 0.1667, 0.8333, 0.2204], ["Si", 0.0, 0.0, 0.2204], ["Si", 0.1667, 0.3333, 0.2204], ["Si", 0.3333, 0.6667, 0.2204], ["Si", 0.3333, 0.1667, 0.2204], ["Si", 0.5, 0.5, 0.2204], ["Si", 0.6667, 0.8333, 0.2204], ["Si", 0.5, 1.0, 0.2204], ["Si", 0.6667, 0.3333, 0.2204], ["Si", 0.8333, 0.6667, 0.2204], ["Si", 0.8333, 0.1667, 0.2204], ["C", 0.1667, 0.6667, 0.2342], ["C", 0.3333, 0.0, 0.2342], ["C", 0.1667, 0.1667, 0.2342], ["C", 0.3333, 0.5, 0.2342], ["C", 0.5, 0.8333, 0.2342], ["C", 0.5, 0.3333, 0.2342], ["C", 0.6667, 0.6667, 0.2342], ["C", 0.8333, 0.0, 0.2342], ["C", 0.6667, 0.1667, 0.2342], ["C", 0.8333, 0.5, 0.2342], ["C", 0.0, 0.8333, 0.2342], ["C", 0.0, 0.3333, 0.2342], ["H", 0.1667, 0.6667, 0.2577], ["H", 0.3333, 0.0, 0.2577], ["H", 0.1667, 0.1667, 0.2577], ["H", 0.3333, 0.5, 0.2577], ["H", 0.5, 0.8333, 0.2577], ["H", 0.5, 0.3333, 0.2577], ["H", 0.6667, 0.6667, 0.2577], ["H", 0.8333, 0.0, 0.2577], ["H", 0.6667, 0.1667, 0.2577], ["H", 0.8333, 0.5, 0.2577], ["H", 0.0, 0.8333, 0.2577], ["H", 0.0, 0.3333, 0.2577], ["Al", 0.3242, 0.3542, 0.9381], ["Mg", 0.5594, 0.7847, 0.7769], ["O", 0.4602, 0.3666, 0.9112], ["Mg", 0.1201, 0.2891, 0.7731], ["O", 0.514, 0.0019, 0.6371], ["Mg", 0.782, 0.126, 0.8584], ["Al", 0.5359, 0.5261, 0.8255], ["Al", 0.1923, 0.5302, 0.9443], ["O", 0.1742, 0.9078, 0.7858], ["Al", 0.1994, 0.0307, 0.9414], ["Al", 0.397, 0.9283, 0.8275], ["N", 0.6796, 0.556, 0.8555], ["Mg", 0.9992, 0.4348, 0.8456], ["Al", 0.3538, 0.1295, 0.7255], ["O", 0.9861, 0.5247, 0.637], ["O", 0.1768, 0.0776, 0.737], ["N", 0.7649, 0.3015, 0.8371], ["O", 0.9894, 0.023, 0.6385], ["O", 0.4841, 0.2973, 0.7403], ["Mg", 0.3329, 0.8501, 0.9393], ["O", 0.4903, 0.0806, 0.8005], ["O", 0.3371, 0.157, 0.6891], ["Mg", 0.3213, 0.1869, 0.8913], ["Mg", 0.465, 0.325, 0.6607], ["Al", 0.599, 0.8066, 0.7173], ["O", 0.6778, 0.5597, 0.7378], ["O", 0.9705, 0.7575, 0.7398], ["O", 0.658, 0.839, 0.6362], ["Al", 0.1587, 0.8779, 0.8822], ["N", 0.6689, 0.3494, 0.6415], ["Mg", 0.7278, 0.324, 0.8872], ["Mg", 0.9848, 0.0427, 0.8822], ["N", 0.4003, 0.7777, 0.8044], ["Mg", 0.4844, 0.9998, 0.891], ["Mg", 0.5841, 0.8385, 0.8348], ["O", 0.5432, 0.9831, 0.8519], ["O", 0.836, 0.6691, 0.9626], ["O", 0.1612, 0.8477, 0.6332], ["O", 0.6439, 0.7096, 0.8074], ["Al", 0.5047, 0.6937, 0.94], ["O", 0.8407, 0.1692, 0.9643], ["Mg", 0.8166, 0.837, 0.6594], ["N", 0.6583, 0.9395, 0.7472], ["O", 0.6072, 0.4405, 0.8025], ["N", 0.8069, 0.4971, 0.9114], ["O", 0.4045, 0.434, 0.6927], ["Al", 0.7687, 0.4768, 0.8284], ["Al", 0.0088, 0.1959, 0.6513], ["Mg", 0.6536, 0.5086, 0.9343], ["O", 0.4987, 0.8416, 0.9176], ["Mg", 0.7493, 0.4146, 0.7202], ["O", 0.9396, 0.5908, 0.851], ["Al", 0.9319, 0.2886, 0.7142], ["O", 0.1745, 0.1706, 0.9205], ["Mg", 0.1638, 0.6922, 0.6533], ["O", 0.5062, 0.0037, 0.9639], ["Al", 0.8205, 0.6987, 0.7152], ["O", 0.7459, 0.2282, 0.7032], ["O", 0.0181, 0.9958, 0.9632], ["Mg", 0.847, 0.8312, 0.9346], ["O", 0.8863, 0.5799, 0.7963], ["O", 0.5082, 0.7009, 0.8673], ["O", 0.167, 0.3378, 0.6353], ["Mg", 0.5208, 0.5413, 0.8853], ["O", 0.6434, 0.6828, 0.9182], ["Mg", 0.7485, 0.628, 0.7786], ["Mg", 0.6369, 0.106, 0.7388], ["O", 0.4188, 0.01, 0.7337], ["O", 0.0374, 0.257, 0.6873], ["O", 0.957, 0.8833, 0.8219], ["Al", 0.9104, 0.0073, 0.805], ["O", 0.4936, 0.5004, 0.9636], ["N", 0.3419, 0.4442, 0.8296], ["O", 0.4888, 0.4914, 0.6353], ["Al", 0.8421, 0.99, 0.7385], ["O", 0.3324, 0.1643, 0.6343], ["Mg", 0.7897, 0.7708, 0.8443], ["O", 0.4887, 0.6479, 0.741], ["Mg", 0.6635, 0.8524, 0.8932], ["O", 0.1962, 0.5855, 0.8517], ["Al", 0.2735, 0.5776, 0.8184], ["O", 0.9575, 0.1823, 0.7408], ["Al", 0.0682, 0.9223, 0.7582], ["Mg", 0.9853, 0.6275, 0.9345], ["Al", 0.4978, 0.8342, 0.6519], ["Al", 0.3531, 0.8479, 0.7103], ["Mg", 0.3436, 0.5057, 0.6582], ["Al", 0.1675, 0.2798, 0.8394], ["Mg", 0.1692, 0.0241, 0.8238], ["O", 0.8297, 0.6808, 0.6353], ["Mg", 0.0534, 0.7411, 0.8193], ["Mg", 0.267, 0.5644, 0.7538], ["N", 0.1274, 0.4718, 0.7909], ["O", 0.3476, 0.6782, 0.9655], ["Mg", 0.332, 0.8765, 0.7712], ["O", 0.7246, 0.2648, 0.7707], ["N", 0.1726, 0.3551, 0.9611], ["N", 0.9724, 0.8162, 0.8952], ["N", 0.2306, 0.894, 0.8456], ["Al", 0.4674, 0.4689, 0.7307], ["O", 0.3308, 0.1806, 0.9641], ["O", 0.6849, 0.137, 0.8994], ["Mg", 0.9413, 0.4499, 0.7751], ["O", 0.654, 0.8271, 0.9644], ["Mg", 0.5396, 0.2705, 0.7795], ["O", 0.9686, 0.4538, 0.7309], ["O", 0.0899, 0.1615, 0.8066], ["O", 0.0089, 0.2558, 0.8588], ["O", 0.8454, 0.0028, 0.9172], ["Mg", 0.6815, 0.1797, 0.6598], ["Mg", 0.2518, 0.9987, 0.6616], ["N", 0.8566, 0.5827, 0.6911], ["N", 0.7902, 0.8495, 0.7053], ["Mg", 0.6836, 0.0395, 0.9374], ["Mg", 0.2005, 0.2528, 0.7102], ["O", 0.9144, 0.9401, 0.7687], ["O", 0.1884, 0.1449, 0.8591], ["O", 0.8447, 0.178, 0.637], ["O", 0.7878, 0.939, 0.8593], ["N", 0.4949, 0.8401, 0.6907], ["O", 0.2765, 0.3849, 0.7443], ["O", 0.252, 0.7268, 0.7388], ["O", 0.18, 0.655, 0.9188], ["O", 0.175, 0.86, 0.9633], ["Mg", 0.0563, 0.6619, 0.7171], ["Al", 0.8261, 0.5269, 0.6536], ["Mg", 0.0002, 0.1599, 0.9421], ["Mg", 0.3134, 0.646, 0.886], ["N", 0.3335, 0.6735, 0.6383], ["Al", 0.853, 0.622, 0.8815], ["O", 0.2057, 0.8169, 0.6882], ["O", 0.031, 0.5177, 0.9644], ["Al", 0.6914, 0.1673, 0.8058], ["N", 0.2989, 0.9938, 0.9097], ["O", 0.3426, 0.532, 0.9206], ["O", 0.7674, 0.0493, 0.8091]]}, "structure_after_r2scan": {"lattice_angstrom": [[9.228, 5.328, 0.0], [-9.228, 5.328, 0.0], [0.0, 0.0, 45.688]], "sites_fractional": [["Si", 0.9948, 0.5023, 0.5996], ["Si", 0.1633, 0.8356, 0.5985], ["Si", 0.9966, 0.0035, 0.6005], ["Si", 0.1659, 0.3349, 0.5984], ["Si", 0.3284, 0.6628, 0.6009], ["Si", 0.33, 0.1661, 0.5999], ["Si", 0.4961, 0.4969, 0.6005], ["Si", 0.6629, 0.8325, 0.5993], ["Si", 0.4966, 0.9981, 0.6], ["Si", 0.6627, 0.3349, 0.6028], ["Si", 0.8299, 0.6689, 0.5991], ["Si", 0.8283, 0.1674, 0.6004], ["C", 0.1635, 0.6664, 0.5861], ["C", 0.3325, 0.0006, 0.5858], ["C", 0.1633, 0.1663, 0.586], ["C", 0.3315, 0.4999, 0.5858], ["C", 0.4963, 0.8321, 0.5864], ["C", 0.4977, 0.3324, 0.5864], ["C", 0.6626, 0.6663, 0.5863], ["C", 0.8298, 0.0009, 0.5864], ["C", 0.6628, 0.1671, 0.5875], ["C", 0.8287, 0.5005, 0.5862], ["C", 0.9963, 0.8369, 0.5862], ["C", 0.9964, 0.3344, 0.5866], ["Si", 0.1662, 0.6663, 0.5449], ["Si", 0.3339, 0.0004, 0.5447], ["Si", 0.166, 0.1662, 0.5447], ["Si", 0.3332, 0.5, 0.5448], ["Si", 0.4991, 0.8329, 0.5449], ["Si", 0.5, 0.3331, 0.5452], ["Si", 0.6656, 0.6661, 0.5449], ["Si", 0.8327, 0.0001, 0.5449], ["Si", 0.6658, 0.1669, 0.5454], ["Si", 0.832, 0.4997, 0.545], ["Si", 0.9992, 0.8343, 0.5448], ["Si", 0.9991, 0.3336, 0.5449], ["C", 0.1667, 0.5, 0.531], ["C", 0.3333, 0.8333, 0.531], ["C", 0.1667, 1.0, 0.531], ["C", 0.3333, 0.3333, 0.531], ["C", 0.5, 0.6667, 0.531], ["C", 0.5, 0.1667, 0.531], ["C", 0.6667, 0.5, 0.531], ["C", 0.8333, 0.8333, 0.531], ["C", 0.6667, 1.0, 0.531], ["C", 0.8333, 0.3333, 0.531], ["C", 0.0, 0.6667, 0.531], ["C", 0.0, 0.1667, 0.531], ["Si", 0.1667, 0.5, 0.4896], ["Si", 0.3333, 0.8333, 0.4896], ["Si", 0.1667, 1.0, 0.4896], ["Si", 0.3333, 0.3333, 0.4896], ["Si", 0.5, 0.6667, 0.4896], ["Si", 0.5, 0.1667, 0.4896], ["Si", 0.6667, 0.5, 0.4896], ["Si", 0.8333, 0.8333, 0.4896], ["Si", 0.6667, 1.0, 0.4896], ["Si", 0.8333, 0.3333, 0.4896], ["Si", 0.0, 0.6667, 0.4896], ["Si", 0.0, 0.1667, 0.4896], ["C", 0.1667, 0.6667, 0.4758], ["C", 0.3333, 0.0, 0.4758], ["C", 0.1667, 0.1667, 0.4758], ["C", 0.3333, 0.5, 0.4758], ["C", 0.5, 0.8333, 0.4758], ["C", 0.5, 0.3333, 0.4758], ["C", 0.6667, 0.6667, 0.4758], ["C", 0.8333, 0.0, 0.4758], ["C", 0.6667, 0.1667, 0.4758], ["C", 0.8333, 0.5, 0.4758], ["C", 0.0, 0.8333, 0.4758], ["C", 0.0, 0.3333, 0.4758], ["Si", 0.1667, 0.6667, 0.4345], ["Si", 0.3333, 0.0, 0.4345], ["Si", 0.1667, 0.1667, 0.4345], ["Si", 0.3333, 0.5, 0.4345], ["Si", 0.5, 0.8333, 0.4345], ["Si", 0.5, 0.3333, 0.4345], ["Si", 0.6667, 0.6667, 0.4345], ["Si", 0.8333, 0.0, 0.4345], ["Si", 0.6667, 0.1667, 0.4345], ["Si", 0.8333, 0.5, 0.4345], ["Si", 0.0, 0.8333, 0.4345], ["Si", 0.0, 0.3333, 0.4345], ["C", 1.0, 0.5, 0.4208], ["C", 0.1667, 0.8333, 0.4208], ["C", 0.0, 0.0, 0.4208], ["C", 0.1667, 0.3333, 0.4208], ["C", 0.3333, 0.6667, 0.4208], ["C", 0.3333, 0.1667, 0.4208], ["C", 0.5, 0.5, 0.4208], ["C", 0.6667, 0.8333, 0.4208], ["C", 0.5, 1.0, 0.4208], ["C", 0.6667, 0.3333, 0.4208], ["C", 0.8333, 0.6667, 0.4208], ["C", 0.8333, 0.1667, 0.4208], ["Si", 1.0, 0.5, 0.3794], ["Si", 0.1667, 0.8333, 0.3794], ["Si", 0.0, 0.0, 0.3794], ["Si", 0.1667, 0.3333, 0.3794], ["Si", 0.3333, 0.6667, 0.3794], ["Si", 0.3333, 0.1667, 0.3794], ["Si", 0.5, 0.5, 0.3794], ["Si", 0.6667, 0.8333, 0.3794], ["Si", 0.5, 1.0, 0.3794], ["Si", 0.6667, 0.3333, 0.3794], ["Si", 0.8333, 0.6667, 0.3794], ["Si", 0.8333, 0.1667, 0.3794], ["C", 0.1667, 0.6667, 0.3656], ["C", 0.3333, 0.0, 0.3656], ["C", 0.1667, 0.1667, 0.3656], ["C", 0.3333, 0.5, 0.3656], ["C", 0.5, 0.8333, 0.3656], ["C", 0.5, 0.3333, 0.3656], ["C", 0.6667, 0.6667, 0.3656], ["C", 0.8333, 0.0, 0.3656], ["C", 0.6667, 0.1667, 0.3656], ["C", 0.8333, 0.5, 0.3656], ["C", 0.0, 0.8333, 0.3656], ["C", 0.0, 0.3333, 0.3656], ["H", 0.1667, 0.6667, 0.3421], ["H", 0.3333, 0.0, 0.3421], ["H", 0.1667, 0.1667, 0.3421], ["H", 0.3333, 0.5, 0.3421], ["H", 0.5, 0.8333, 0.3421], ["H", 0.5, 0.3333, 0.3421], ["H", 0.6667, 0.6667, 0.3421], ["H", 0.8333, 0.0, 0.3421], ["H", 0.6667, 0.1667, 0.3421], ["H", 0.8333, 0.5, 0.3421], ["H", 0.0, 0.8333, 0.3421], ["H", 0.0, 0.3333, 0.3421], ["Si", 0.008, 0.499, 0.9997], ["Si", 0.1693, 0.8358, 0.9995], ["Si", 0.0045, 0.996, 0.9993], ["Si", 0.1676, 0.3335, 0.9982], ["Si", 0.3388, 0.6681, 0.0018], ["Si", 0.3335, 0.1657, 0.9997], ["Si", 0.5007, 0.5011, 0.9998], ["Si", 0.6664, 0.8311, 0.9996], ["Si", 0.5006, 0.9981, 0.9987], ["Si", 0.6698, 0.3317, 0.0071], ["Si", 0.8351, 0.6666, 0.9983], ["Si", 0.839, 0.166, 0.9988], ["C", 0.1704, 0.6691, 0.0136], ["C", 0.3361, 0.0012, 0.0134], ["C", 0.168, 0.1665, 0.0133], ["C", 0.335, 0.4989, 0.0141], ["C", 0.5032, 0.8349, 0.0144], ["C", 0.5019, 0.3334, 0.0131], ["C", 0.6687, 0.665, 0.0132], ["C", 0.8362, 0.9976, 0.0127], ["C", 0.6694, 0.1645, 0.0131], ["C", 0.8379, 0.5003, 0.0125], ["C", 0.001, 0.8299, 0.0136], ["C", 0.0019, 0.3321, 0.0138], ["Si", 0.1676, 0.6674, 0.0549], ["Si", 0.3331, 0.9995, 0.0547], ["Si", 0.1661, 0.1663, 0.0546], ["Si", 0.3334, 0.4998, 0.055], ["Si", 0.5003, 0.8335, 0.0552], ["Si", 0.4995, 0.3332, 0.0557], ["Si", 0.667, 0.667, 0.0547], ["Si", 0.8344, 0.9995, 0.0544], ["Si", 0.667, 0.1655, 0.0555], ["Si", 0.8347, 0.5006, 0.0554], ["Si", 0.9999, 0.8329, 0.0548], ["Si", 0.0009, 0.3328, 0.0547], ["C", 0.1667, 0.5, 0.0688], ["C", 0.3333, 0.8333, 0.0688], ["C", 0.1667, 1.0, 0.0688], ["C", 0.3333, 0.3333, 0.0688], ["C", 0.5, 0.6667, 0.0688], ["C", 0.5, 0.1667, 0.0688], ["C", 0.6667, 0.5, 0.0688], ["C", 0.8333, 0.8333, 0.0688], ["C", 0.6667, 1.0, 0.0688], ["C", 0.8333, 0.3333, 0.0688], ["C", 0.0, 0.6667, 0.0688], ["C", 0.0, 0.1667, 0.0688], ["Si", 0.1667, 0.5, 0.1102], ["Si", 0.3333, 0.8333, 0.1102], ["Si", 0.1667, 1.0, 0.1102], ["Si", 0.3333, 0.3333, 0.1102], ["Si", 0.5, 0.6667, 0.1102], ["Si", 0.5, 0.1667, 0.1102], ["Si", 0.6667, 0.5, 0.1102], ["Si", 0.8333, 0.8333, 0.1102], ["Si", 0.6667, 1.0, 0.1102], ["Si", 0.8333, 0.3333, 0.1102], ["Si", 0.0, 0.6667, 0.1102], ["Si", 0.0, 0.1667, 0.1102], ["C", 0.1667, 0.6667, 0.124], ["C", 0.3333, 0.0, 0.124], ["C", 0.1667, 0.1667, 0.124], ["C", 0.3333, 0.5, 0.124], ["C", 0.5, 0.8333, 0.124], ["C", 0.5, 0.3333, 0.124], ["C", 0.6667, 0.6667, 0.124], ["C", 0.8333, 0.0, 0.124], ["C", 0.6667, 0.1667, 0.124], ["C", 0.8333, 0.5, 0.124], ["C", 0.0, 0.8333, 0.124], ["C", 0.0, 0.3333, 0.124], ["Si", 0.1667, 0.6667, 0.1653], ["Si", 0.3333, 0.0, 0.1653], ["Si", 0.1667, 0.1667, 0.1653], ["Si", 0.3333, 0.5, 0.1653], ["Si", 0.5, 0.8333, 0.1653], ["Si", 0.5, 0.3333, 0.1653], ["Si", 0.6667, 0.6667, 0.1653], ["Si", 0.8333, 0.0, 0.1653], ["Si", 0.6667, 0.1667, 0.1653], ["Si", 0.8333, 0.5, 0.1653], ["Si", 0.0, 0.8333, 0.1653], ["Si", 0.0, 0.3333, 0.1653], ["C", 1.0, 0.5, 0.179], ["C", 0.1667, 0.8333, 0.179], ["C", 0.0, 0.0, 0.179], ["C", 0.1667, 0.3333, 0.179], ["C", 0.3333, 0.6667, 0.179], ["C", 0.3333, 0.1667, 0.179], ["C", 0.5, 0.5, 0.179], ["C", 0.6667, 0.8333, 0.179], ["C", 0.5, 1.0, 0.179], ["C", 0.6667, 0.3333, 0.179], ["C", 0.8333, 0.6667, 0.179], ["C", 0.8333, 0.1667, 0.179], ["Si", 1.0, 0.5, 0.2204], ["Si", 0.1667, 0.8333, 0.2204], ["Si", 0.0, 0.0, 0.2204], ["Si", 0.1667, 0.3333, 0.2204], ["Si", 0.3333, 0.6667, 0.2204], ["Si", 0.3333, 0.1667, 0.2204], ["Si", 0.5, 0.5, 0.2204], ["Si", 0.6667, 0.8333, 0.2204], ["Si", 0.5, 1.0, 0.2204], ["Si", 0.6667, 0.3333, 0.2204], ["Si", 0.8333, 0.6667, 0.2204], ["Si", 0.8333, 0.1667, 0.2204], ["C", 0.1667, 0.6667, 0.2342], ["C", 0.3333, 0.0, 0.2342], ["C", 0.1667, 0.1667, 0.2342], ["C", 0.3333, 0.5, 0.2342], ["C", 0.5, 0.8333, 0.2342], ["C", 0.5, 0.3333, 0.2342], ["C", 0.6667, 0.6667, 0.2342], ["C", 0.8333, 0.0, 0.2342], ["C", 0.6667, 0.1667, 0.2342], ["C", 0.8333, 0.5, 0.2342], ["C", 0.0, 0.8333, 0.2342], ["C", 0.0, 0.3333, 0.2342], ["H", 0.1667, 0.6667, 0.2577], ["H", 0.3333, 0.0, 0.2577], ["H", 0.1667, 0.1667, 0.2577], ["H", 0.3333, 0.5, 0.2577], ["H", 0.5, 0.8333, 0.2577], ["H", 0.5, 0.3333, 0.2577], ["H", 0.6667, 0.6667, 0.2577], ["H", 0.8333, 0.0, 0.2577], ["H", 0.6667, 0.1667, 0.2577], ["H", 0.8333, 0.5, 0.2577], ["H", 0.0, 0.8333, 0.2577], ["H", 0.0, 0.3333, 0.2577], ["Al", 0.3208, 0.3404, 0.9381], ["Mg", 0.5612, 0.7599, 0.7764], ["O", 0.4571, 0.3524, 0.9118], ["Mg", 0.1165, 0.2715, 0.7753], ["O", 0.498, 0.9861, 0.6374], ["Mg", 0.7791, 0.0988, 0.8582], ["Al", 0.5329, 0.4948, 0.8251], ["Al", 0.1908, 0.5183, 0.9445], ["O", 0.1931, 0.9178, 0.7823], ["Al", 0.2011, 0.0199, 0.9414], ["Al", 0.3936, 0.897, 0.8275], ["N", 0.6772, 0.5317, 0.855], ["Mg", 0.9977, 0.4035, 0.8435], ["Al", 0.3773, 0.1185, 0.7204], ["O", 0.9866, 0.517, 0.6359], ["O", 0.1898, 0.0571, 0.7263], ["N", 0.7627, 0.2724, 0.837], ["O", 0.9835, 0.0181, 0.6377], ["O", 0.4775, 0.2779, 0.7408], ["Mg", 0.3312, 0.8364, 0.9393], ["O", 0.4906, 0.0478, 0.8003], ["O", 0.4443, 0.1431, 0.6848], ["Mg", 0.3219, 0.1721, 0.8915], ["Mg", 0.4742, 0.3182, 0.6596], ["Al", 0.6037, 0.7847, 0.7169], ["O", 0.6829, 0.5384, 0.7365], ["O", 0.9804, 0.7449, 0.7387], ["O", 0.6579, 0.8327, 0.6359], ["Al", 0.1579, 0.8639, 0.8813], ["N", 0.6703, 0.3447, 0.6405], ["Mg", 0.7341, 0.3041, 0.8868], ["Mg", 0.9797, 0.0193, 0.8812], ["N", 0.3972, 0.7469, 0.804], ["Mg", 0.4827, 0.9812, 0.8905], ["Mg", 0.5811, 0.8095, 0.8346], ["O", 0.54, 0.9542, 0.8518], ["O", 0.8357, 0.6594, 0.9626], ["O", 0.1633, 0.8405, 0.6336], ["O", 0.6401, 0.6776, 0.8066], ["Al", 0.5033, 0.6772, 0.9403], ["O", 0.8389, 0.1582, 0.9637], ["Mg", 0.8209, 0.8309, 0.6588], ["N", 0.6643, 0.9166, 0.7472], ["O", 0.601, 0.4052, 0.8026], ["N", 0.802, 0.4752, 0.9119], ["O", 0.3831, 0.3878, 0.6933], ["Al", 0.7638, 0.4467, 0.8286], ["Al", 0.0004, 0.189, 0.6506], ["Mg", 0.6502, 0.4926, 0.9342], ["O", 0.4962, 0.8249, 0.9177], ["Mg", 0.7547, 0.4006, 0.719], ["O", 0.933, 0.558, 0.8516], ["Al", 0.9302, 0.2749, 0.7138], ["O", 0.1742, 0.1571, 0.9204], ["Mg", 0.1597, 0.6807, 0.6534], ["O", 0.5046, 0.9949, 0.9636], ["Al", 0.8286, 0.6826, 0.7146], ["O", 0.7457, 0.2127, 0.7043], ["O", 0.0184, 0.9876, 0.9632], ["Mg", 0.8471, 0.8154, 0.9337], ["O", 0.8808, 0.5532, 0.7968], ["O", 0.5012, 0.6783, 0.8677], ["O", 0.16, 0.3292, 0.6346], ["Mg", 0.519, 0.5223, 0.8848], ["O", 0.6417, 0.6667, 0.9181], ["Mg", 0.7392, 0.591, 0.7781], ["Mg", 0.6421, 0.0837, 0.7388], ["O", 0.4261, 0.9927, 0.7346], ["O", 0.0366, 0.2544, 0.6863], ["O", 0.9563, 0.856, 0.82], ["Al", 0.9158, 0.9844, 0.8032], ["O", 0.4934, 0.4947, 0.9636], ["N", 0.34, 0.4159, 0.8303], ["O", 0.4856, 0.4845, 0.6359], ["Al", 0.8474, 0.9714, 0.7371], ["O", 0.3263, 0.1584, 0.6352], ["Mg", 0.789, 0.7459, 0.8427], ["O", 0.4898, 0.623, 0.7401], ["Mg", 0.6577, 0.8314, 0.8927], ["O", 0.191, 0.5542, 0.8529], ["Al", 0.2722, 0.5503, 0.82], ["O", 0.9671, 0.1665, 0.7383], ["Al", 0.086, 0.9177, 0.7535], ["Mg", 0.9834, 0.6131, 0.9338], ["Al", 0.4964, 0.8199, 0.652], ["Al", 0.3607, 0.8309, 0.711], ["Mg", 0.3316, 0.4839, 0.6583], ["Al", 0.1675, 0.251, 0.8402], ["Mg", 0.1719, 0.9996, 0.8216], ["O", 0.8291, 0.6721, 0.6353], ["Mg", 0.0455, 0.709, 0.8206], ["Mg", 0.2668, 0.5487, 0.7569], ["N", 0.1186, 0.4476, 0.7933], ["O", 0.3455, 0.6676, 0.9654], ["Mg", 0.3397, 0.8649, 0.7711], ["O", 0.7234, 0.2375, 0.7712], ["N", 0.1699, 0.343, 0.9609], ["N", 0.9699, 0.7938, 0.8942], ["N", 0.226, 0.8651, 0.8446], ["Al", 0.4583, 0.4405, 0.731], ["O", 0.3313, 0.1736, 0.9639], ["O", 0.6835, 0.1158, 0.899], ["Mg", 0.9347, 0.4239, 0.7756], ["O", 0.6517, 0.8175, 0.9641], ["Mg", 0.5302, 0.2341, 0.7791], ["O", 0.9689, 0.4367, 0.7318], ["O", 0.093, 0.1396, 0.8071], ["O", 0.0066, 0.2236, 0.859], ["O", 0.8441, 0.9857, 0.9166], ["Mg", 0.645, 0.1661, 0.6638], ["Mg", 0.3022, 0.9907, 0.6586], ["N", 0.8677, 0.5687, 0.6904], ["N", 0.7957, 0.8321, 0.7047], ["Mg", 0.6809, 0.0208, 0.9375], ["Mg", 0.1759, 0.2337, 0.7138], ["O", 0.9387, 0.9405, 0.7661], ["O", 0.1877, 0.1134, 0.8591], ["O", 0.8365, 0.171, 0.637], ["O", 0.7828, 0.9099, 0.8588], ["N", 0.5012, 0.8229, 0.6909], ["O", 0.2723, 0.3668, 0.7467], ["O", 0.2573, 0.7084, 0.7392], ["O", 0.1783, 0.6414, 0.9189], ["O", 0.1764, 0.8532, 0.9633], ["Mg", 0.064, 0.646, 0.7171], ["Al", 0.8288, 0.5172, 0.6528], ["Mg", 0.9976, 0.1461, 0.9413], ["Mg", 0.3095, 0.6268, 0.8864], ["N", 0.3307, 0.6615, 0.6385], ["Al", 0.8494, 0.5979, 0.8814], ["O", 0.2184, 0.806, 0.6882], ["O", 0.0304, 0.5091, 0.9645], ["Al", 0.6908, 0.1382, 0.8057], ["N", 0.2974, 0.9788, 0.9092], ["O", 0.3399, 0.5172, 0.9211], ["O", 0.7703, 0.0228, 0.8083]]}, "definitions": "The barrier for holes is the channel's valence edge less the insulator's, and that for electrons is the insulator's conduction edge less the channel's. By our own rule, the glass's valence edge passes over one filled level for every 20 anions, which in oxides usually puts it 0.2 to 0.7 eV under the highest, and with nitrogen can put it further. Its conduction edge passes over up to as many empty levels that are spread over fewer than ten atoms.", "run_times": ["r²SCAN and HSE06 on the channel's crystal (8 atoms): 8 s on 16 vCPUs (Intel Xeon).", "melt, quench and vibrations of the glass with PET-MAD, 6 runs (136 atoms): 2,741 to 2,899 s each on 4 vCPUs (AMD EPYC).", "r²SCAN relaxation of the glass in the DFT code, 6 runs (136 atoms): 230 to 442 s each on 16 vCPUs (Intel Xeon).", "levels of the glass in the DFT code, once with HSE06 and twice with dielectric-dependent PBE0, 6 runs (136 atoms): 457 to 921 s each on 16 vCPUs (Intel Xeon).", "melt and quench of the insulator on the channel with PET-MAD, 10 runs (304 atoms): 1,150 to 2,002 s each on 16 vCPUs (AMD EPYC).", "r²SCAN relaxation of the stack in the DFT code, 10 runs (400 atoms): 253 to 696 s each on 16 vCPUs (Intel Xeon)."]}